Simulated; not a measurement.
{"formula": "Y4CNS2", "space_group": "P2/m", "property": "orbital make-up of the electronic states", "method": {"name": "r²SCAN, with Löwdin's projections of the states", "program": "our DFT code", "known_error": "In our tests on 61 crystals, our DFT code and VASP agreed within 0.05 eV on a centre and 1 point on a share nine times in ten, but another choice of orbitals often changes a share by 10 to 60% of itself, and typically moves a centre by 0.1 eV, or by 0.3 for an early metal's d and 0.7 for a metal's p."}, "notes": ["Our DFT code projects the states on free atoms' orbitals, made orthogonal by Löwdin's method, and our own script averages over energy, so counts and shares are approximate.", "A shell's centre is the mean energy of the middle 80% of its filled states, over all its element's atoms, and its marks are the means around their 10% and 90% points. Its count includes its share of the bonds, so a formally empty shell has one too.", "What a shell has below the lowest energy that is counted, as in the 2s bands of N, O and F, is left out, so its count can be short.", "Energies are from the Fermi level, and states are counted down to −12 eV. A shell may have gaps between its marks, so its centre is a mean and needn't be a level. Weight in a distant band can pull a mark far out, and the centre too.", "Densities of states are of both spins, and are converged to about 5%, except beside narrow peaks and in dips. Those at the Fermi level are averaged over about 0.1 eV, so beside a steep edge they take in its tail.", "The rest of the states lies in shells that aren't named, such as most elements' outer s, or in no orbital, as between the atoms. Most metals' empty p shells aren't projected on, so their neighbours' counts and shares take in part of that weight.", "The d shell of Y is wide enough to take in part of the neighbours' states, so its weight in the filled states and at the Fermi level can be too high."], "values": {"filled_shells": {"Y 4d": {"electrons_per_atom": 1.7, "centre_eV": -3.47, "lower_mark_eV": -6.7, "upper_mark_eV": -1.0}, "C 2p": {"electrons_per_atom": 3.4, "centre_eV": -2.17, "lower_mark_eV": -2.9, "upper_mark_eV": -1.8}, "N 2p": {"electrons_per_atom": 4.2, "centre_eV": -3.57, "lower_mark_eV": -4.4, "upper_mark_eV": -3.0}, "S 3p": {"electrons_per_atom": 4.7, "centre_eV": -4.84, "lower_mark_eV": -5.9, "upper_mark_eV": -3.4}}, "states_at_the_fermi_level_per_eV_per_atom": 0.21, "mean_states_per_eV_per_atom_in_ranges_from_the_fermi_level": {"−1.5 to 0 eV": 0.086, "−0.3 to 0 eV": 0.18, "0 to 0.3 eV": 0.27, "0 to 1.5 eV": 0.29}, "shares_at_the_fermi_level_percent": {"Y 4d": 84, "S 3p": 6, "C 2p": 4, "N 2p": 2, "the rest": 4}, "states_at_the_fermi_level_per_eV_per_atom_of_its_element": {"Y 4d": 0.35, "C 2p": 0.07, "N 2p": 0.041, "S 3p": 0.047}}, "structure": {"cell": {"a": 6.349, "b": 3.675, "c": 6.63, "beta": 108.66}, "sites": [["Y", "2m", 0.2621, 0, 0.7896], ["Y", "2n", 0.2373, 0.5, 0.2129], ["C", "1a", 0, 0, 0], ["N", "1e", 0.5, 0.5, 0], ["S", "1f", 0, 0.5, 0.5], ["S", "1g", 0.5, 0, 0.5]], "relaxed_in": "r²SCAN", "starting_structure": "a calculated one from the Alexandria database"}, "ground_state": {"method": "r²SCAN", "program": "our DFT code", "energy_above_hull_meV_per_atom": 14, "magnetic_order": "none"}, "notes_on_the_results": {"notes": ["Within 1.5 eV of the Fermi level the density of states, per eV and atom and averaged over about 0.1 eV, is highest (0.33) at the upper end of that range. Within 1.5 eV of the Fermi level it is lowest (0.006) at −1.25 eV."]}, "run_times": {"this_property": ["Our DFT code, r²SCAN single point with density of states (8 atoms, 360 k-points, 2,178-point k-mesh for the density of states): 26 s on 16 vCPUs (AMD EPYC)."]}}